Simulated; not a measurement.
{"formula": "Ti2Mn3Fe", "space_group": "P6_3/mmc", "property": "orbital make-up of the electronic states", "method": {"name": "r²SCAN, with Löwdin's projections of the states", "program": "our DFT code", "known_error": "In our tests on 61 crystals, our DFT code and VASP agreed within 0.05 eV on a centre and 1 point on a share nine times in ten, but another choice of orbitals often changes a share by 10 to 60% of itself, and typically moves a centre by 0.1 eV, or by 0.3 for an early metal's d and 0.7 for a metal's p."}, "notes": ["Our DFT code projects the states on free atoms' orbitals, made orthogonal by Löwdin's method, and our own script averages over energy, so counts and shares are approximate.", "A shell's centre is the mean energy of the middle 80% of its filled states, over all its element's atoms, and its marks are the means around their 10% and 90% points. Its count includes its share of the bonds, so a formally empty shell has one too.", "Energies are from the Fermi level, and states are counted down to −12 eV, or −17 for Ti 3d. A shell may have gaps between its marks, so its centre is a mean and needn't be a level. Weight in a distant band can pull a mark far out, and the centre too.", "Densities of states are of both spins, and are converged to about 5%, except beside narrow peaks and in dips. Those at the Fermi level are averaged over about 0.1 eV, so beside a steep edge they take in its tail.", "The rest of the states lies in shells that aren't named, such as most elements' outer s, or in no orbital, as between the atoms. Most metals' empty p shells aren't projected on, so their neighbours' counts and shares take in part of that weight.", "The remaining notes are on the crystal's structure and ground state.", "r²SCAN puts the magnetic metals Cr, Fe and Co too low in energy beside many of their compounds, so one that has been made can seem unstable, most of all where that element is among its competing phases.", "r²SCAN can give a metal moments that are too large, or that the real one lacks, and can choose the wrong order."], "caution": "The crystal's structure or ground state is in some doubt; see the notes after the results.", "structure": {"cell": {"a": 4.832, "c": 7.82}, "sites": [["Ti", "4f", "1/3", "2/3", 0.0657], ["Mn", "6h", 0.8297, 0.6594, 0.25], ["Fe", "2a", 0, 0, 0]], "relaxed_in": "r²SCAN", "starting_structure": "a calculated one from the Open Quantum Materials Database"}, "values": {"filled_shells": {"Ti 3d": {"electrons_per_atom": 2.9, "centre_eV": -1.67, "lower_mark_eV": -3.8, "upper_mark_eV": -0.3}, "Mn 3d": {"electrons_per_atom": 5.9, "centre_eV": -2.24, "lower_mark_eV": -3.9, "upper_mark_eV": -0.7}, "Fe 3d": {"electrons_per_atom": 6.9, "centre_eV": -2.1, "lower_mark_eV": -3.9, "upper_mark_eV": -0.8}}, "states_at_the_fermi_level_per_eV_per_atom": 0.7, "mean_states_per_eV_per_atom_in_ranges_from_the_fermi_level": {"−1.5 to 0 eV": 1.3, "−0.3 to 0 eV": 0.74, "0 to 0.3 eV": 0.78, "0 to 1.5 eV": 1.09}, "shares_at_the_fermi_level_percent": {"Mn 3d": 41, "Ti 3d": 34, "Fe 3d": 12, "the rest": 13}, "states_at_the_fermi_level_per_eV_per_atom_of_its_element": {"Ti 3d": 0.72, "Mn 3d": 0.57, "Fe 3d": 0.49}}, "ground_state": {"method": "r²SCAN", "program": "our DFT code", "energy_above_hull_meV_per_atom": 59, "magnetic_order": "antiferromagnetic"}, "notes_on_the_results": {"notes": ["Within 1.5 eV of the Fermi level the density of states, per eV and atom and averaged over about 0.1 eV, is highest (1.89) at −1.45 eV. Within 1.5 eV of the Fermi level it is lowest (0.67) at −0.05 eV.", "The remaining notes are on the crystal's structure and ground state.", "A non-collinear magnetic order, of which none was calculated, is likely to be lower.", "In its magnetic order, a distortion strains the crystal by up to 0.9% and shifts atoms by up to 0.05 Å, which is averaged out in the structure that is given."]}, "run_times": {"this_property": ["Our DFT code, r²SCAN single point with density of states (24 atoms, 175 k-points, 1,008-point k-mesh for the density of states, spin-polarised): 2.8 min on 16 vCPUs (Intel Xeon)."]}}